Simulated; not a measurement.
{"formula": "Ba2ScMoO6", "space_group": "P4_2/mnm", "property": "electric field gradients and quadrupole couplings", "method": {"name": "r²SCAN+U (U = 2.7 eV on Mo)", "program": "dft", "known_error": "In our tests on 74 crystals, none a known magnet or with a U, 83 quadrupole couplings lay typically 10% from the measured ones, but small ones can be far off, and in four salts with nearly degenerate d orbitals Fe's Mössbauer splittings were mostly 1.6 to 3 times too large."}, "notes": ["The gradients are for atoms at rest. Vzz is the tensor's principal value of largest size. A coupling is the size of eQVzz/h, for the isotope's tabulated quadrupole moment Q (Stone, IAEA, INDC(NDS)-0833, 2021). A site's number counts its element's sites in the structure's order.", "The gradients are those of the magnetic state, whose order, uneven filling of the orbitals or slight distortion can give a site a gradient or an asymmetry that the structure's symmetry forbids. Where it makes a site's atoms differ, the largest is given. An NQR line leaves out the hyperfine field of that order, which would split it.", "The remaining notes are on the crystal's structure and ground state.", "The gap in r²SCAN+U may be too narrow, but a U on Mo or W can also open a gap in a crystal that is really a metal.", "r²SCAN+U can choose the wrong magnetic order, or give one to a crystal that really has none.", "A U can give moments to a compound with one d electron that really has none, as it does the metal SrVO₃, and VO₂, whose ions really pair."], "caution": "Some of these results are doubtful; see the notes after them.", "structure": {"cell": {"a": 5.781, "c": 8.243}, "sites": [["Ba", "4d", 0, 0.5, 0.25], ["Sc", "2a", 0, 0, 0], ["Mo", "2b", 0, 0, 0.5], ["O", "4e", 0, 0, 0.2551], ["O", "4f", 0.254, 0.254, 0], ["O", "4g", 0.2651, 0.7349, 0]], "relaxed_in": "r²SCAN+U (U = 2.7 eV on Mo)", "starting_structure": "a guess, made by putting other elements into a known structure and scaling its cell"}, "values": {"sites": {"Ba": {"Vzz_1e21_V_per_m2": 1.9, "asymmetry": 0.0, "isotope": "137Ba", "quadrupole_coupling_size_MHz": 10.8, "highest_NQR_line_MHz": 5.42}, "Sc": {"Vzz_1e21_V_per_m2": 3.17, "asymmetry": 0.37, "isotope": "45Sc", "quadrupole_coupling_size_MHz": 16.9, "highest_NQR_line_MHz": 3.56}, "Mo": {"Vzz_1e21_V_per_m2": 6.59, "asymmetry": 0.03, "isotope": "95Mo", "quadrupole_coupling_size_MHz": 3.51, "highest_NQR_line_MHz": 1.05}, "O1": {"Vzz_1e21_V_per_m2": 2.77, "asymmetry": 0.7, "Vzz_axis": "along c (along its bonds to Mo and Sc)", "isotope": "17O", "quadrupole_coupling_size_MHz": 1.72, "highest_NQR_line_MHz": 0.477}, "O2": {"Vzz_1e21_V_per_m2": -2.83, "asymmetry": 0.8, "Vzz_axis": "along c", "isotope": "17O", "quadrupole_coupling_size_MHz": 1.75, "highest_NQR_line_MHz": 0.479}, "O3": {"Vzz_1e21_V_per_m2": 0.67, "asymmetry": 0.26, "Vzz_axis": "at right angles to c (towards a neighbouring Mo)", "isotope": "17O", "quadrupole_coupling_size_MHz": 0.418, "highest_NQR_line_MHz": 0.124}}}, "ground_state": {"method": "r²SCAN+U", "program": "dft", "energy_above_hull_meV_per_atom": 0, "magnetic_order": "ferromagnetic"}, "notes_on_the_results": {"notes": ["By Löwdin's projections, O1's p orbital along the axis of Vzz holds 1.61 electrons, and the two across it 1.68 each on average; O2's p orbital along the axis of Vzz holds 1.71 electrons, and the two across it 1.64 each on average; O3's p orbital along the axis of Vzz holds 1.63 electrons, and the two across it 1.65 each on average. These counts move charge from anions to cations, so they compare only between sites with like neighbours, and to about 0.03 electron. In our tests an imbalance of under 0.2 electron followed the gradient poorly.", "Where the asymmetry is near 1, Vzz's sign and axis say little.", "The remaining notes are on the crystal's structure and ground state.", "The crystal's structure is within 0.1 Å of space group Fm-3m.", "The crystal's relaxation began in space group P2_1/c with 20 atoms in the primitive cell, and ended within 0.03 Å of the higher symmetry of space group P4_2/mnm.", "The electrons with a U may settle in several states, and this is the lowest that a search found in this cell."]}, "run_times": {"this_property": ["r²SCAN+U single point with electric field gradients (20 atoms, 192 k-points, spin-polarised): 31 s on 16 vCPUs (AMD EPYC).", "r²SCAN+U single point (20 atoms, 192 k-points, spin-polarised): 47 s on 16 vCPUs (AMD EPYC).", "Together these used 21 vCPU-minutes."]}}